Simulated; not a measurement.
{"formula": "In3AlSb4", "space_group": "I-42m", "property": "point defect", "of": {"defect": "Mg on Al's site"}, "method": {"name": "HSE06 supercell at one k-point, with the atoms held where r²SCAN+rVV10 left them after a search in PBEsol, and corrected for its size", "program": "VASP 6.6.1, with our DFT code for the band gap and the permittivities, and pydefect 0.10.1 for the correction", "known_error": "Only two deep acceptors' levels were checked, which were 0.06 and 0.13 eV deeper than measured."}, "notes": ["Charges from +1 to −1 were calculated, in a supercell of 48 atoms whose images lie 12.0 Å apart. There, at one mean-value k-point, away from Γ, VASP relaxed eight defect structures with PBEsol, and then, with r²SCAN+rVV10, the best at each charge that the defect held. A relaxation stops, often at its first step in the second functional, once it is predicted to gain under 4 meV more in the first or 8 meV in the second, and that gain is counted. One that runs out of steps may have up to 50 meV left. The size correction (after Kumagai and Oba) uses a static permittivity of 15.1 to 15.2 by axis.", "Only the nearest neighbours are listed, so longer bonds may be left out.", "A shallow level's depth isn't the hybrid's own, since the model takes its mass and permittivity from the study in r²SCAN.", "The remaining notes are on the crystal's structure and ground state.", "Without spin–orbit coupling, a narrow gap in r²SCAN+rVV10 of a compound of Sb, Te, Hg or Tl can be too wide as well as too narrow.", "With spin–orbit coupling a gap in r²SCAN+rVV10 is usually too narrow, so it needn't be nearer the real one than the gap without."], "caution": "Some of these results are doubtful; see the notes after them.", "structure": {"cell": {"a": 6.425, "c": 12.845}, "sites": [["In", "2a", 0, 0, 0], ["In", "4d", 0, 0.5, 0.25], ["Al", "2b", 0, 0, 0.5], ["Sb", "8i", 0.2395, 0.2395, 0.3792]], "relaxed_in": "r²SCAN+rVV10", "starting_structure": "a guess, made by putting other elements into another crystal's structure, and relaxing or resizing it with learned potentials"}, "values": {"host_band_gap_eV": 0.83, "stable_charges": [0, -1], "transition_levels": [{"charges": "0/-1", "above_valence_band_eV": 0.02, "below_conduction_band_eV": 0.81, "kind": "shallow acceptor"}]}, "ground_state": {"method": "r²SCAN+rVV10", "program": "our DFT code", "energy_above_hull_meV_per_atom": 1, "magnetic_order": "none"}, "notes_on_the_results": {"notes": ["VASP then ran HSE06 on two of the defect's structures and on the perfect cell, with the atoms held. Those are the states that were stable in r²SCAN or might become so, and the hybrid hasn't tested any other charge. The valence-band top is the perfect cell's highest level, moved by r²SCAN's step from its k-point to the true top, and the gap of 0.8 eV is HSE06's by our DFT code. These values leave out spin–orbit coupling, which narrows the ground state's gap by 0.22 eV.", "As the Fermi level rises through the gap, the defect's charge goes from 0 to −1. (0/−1) is shallow: no deeper state of its hole was found, and a hydrogen-like model with a calculated band mass of 0.31 free-electron masses binds it by roughly 0.018 eV. No positive state was found to be stable in the gap.", "Counting from the valence-band top, the study from r²SCAN+rVV10's energies, in the same gap, has (0/−1) shallow, about 0.018 eV from the valence-band top by a hydrogen-like model.", "At a charge of −1, it has 4 Sb at 2.75 Å, where Al had 4 Sb at 2.67 Å.", "In HSE06 some of the charge is in a band at a charge of 0, so that state is left out.", "These further numbers aren't settled. A state at a charge of 0 isn't counted, since some of the charge is in a band. If it is counted, then by HSE06's own states, at 0 and −1, (0/−1) lies 0.11 eV above the valence-band top. The energy of so spread a hole depends on the cell. At its one k-point, the perfect crystal's highest filled level lies 0.16 eV below the valence-band top, and the hole gains up to 0.08 eV by exchange with itself."]}, "run_times": {"this_property": ["Our DFT code, r²SCAN single point, 2 runs (8 atoms): 7 s (32 k-points) and 11 s (147 k-points) on 4 vCPUs (AMD EPYC).", "Our DFT code, r²SCAN single point with band energies, 3 runs (8 atoms): from 11 s (5×5×5 k-mesh, bands at 3 k-points) to 20 s (5×5×5 k-mesh, bands at 61 k-points) on 4 vCPUs, summing to 48 s.", "Our DFT code, HSE06 single point with band energies (8 atoms, 75 k-points, bands at 1 k-point): 52 s on 16 vCPUs (AMD EPYC).", "Our DFT code, r²SCAN DFPT Γ-point phonons, permittivity and Born charges with their ground state (8 atoms, 147 k-points, further k-points of its own for the field's response): 71 s on 16 vCPUs (AMD EPYC).", "pydefect, finite-size charge corrections, 8 runs: 2 to 3 s each on 4 vCPUs, summing to 19 s.", "Its runs, timed or not, include those on the perfect crystal, and the semilocal search for the defect's structures."]}}